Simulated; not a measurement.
{"property": "adsorption energy", "adsorbate": "N2O", "adsorbate_name": "nitrous oxide", "adsorbate_formula": "N2O", "surface": "bare Cu₂O(111)", "series": ["Adsorption of oxidants on bare Cu₂O(111), changing the oxidant", "Adsorption of N2O on bare oxides, changing the oxide"], "definition": "The energy of the slab with one adsorbate, less those of the relaxed clean slab and the free adsorbate, so that a negative one means binding. It has no zero-point, thermal or spin–orbit term.", "method": "Plane-wave PAW DFT, with a dipole correction and Gaussian smearing of 0.01 eV, extrapolated to none. r²SCAN+rVV10 relaxed the slabs at a cutoff of 570 eV with the Γ point. rev-vdW-DF2, RPBE-D3, HSE06-D3 and ωB97M-V are self-consistent single points on those structures, at 510 eV (570 for ωB97M-V). D3 is the dftd3 library's, with zero damping for RPBE and Becke–Johnson damping for HSE06. The free adsorbate is in a box, at Γ. The DFT code's cutoffs are the middle of a smooth edge, and its single points have its search for lower electronic states. The slab's runs have no spin, and that with the adsorbate was tested for a magnetic state.", "slab": "The slab was cut from the bulk crystal, with 4 trilayers, of which the lowest 2 are held. Its back is bare and relaxed. Its cell has 32 O and 64 Cu, and one adsorbate on one side, which is 0.81 per nm².", "search": "The learned potential PET-MAD with D3 proposed poses from 80 starts and 24 further moves. DFT took a few steps in 10 trials, and went on to relax 5. The search was for the whole molecule, and didn't look for its reactions, whose products may lie much lower. Starts were put in contact, so a barrier may lie between the gas and a structure here.", "known_errors": "Against 25 measured energies of small molecules on bare MgO, TiO₂ and ZnO, r²SCAN+rVV10 passed our check. It missed them by 0.12 eV on average (20% of their mean), always binding too strongly, and changes between like cases by 0.08 eV (23%). The other methods' errors in the energies were 9% in rev-vdW-DF2, 17% in RPBE-D3, 24% in HSE06-D3 and 19% in ωB97M-V. In 76 adsorptions of molecules on silicon and, less often, its oxide and nitride, mostly weak ones, the mean differences from our values corrected to CCSD(T) were 8% (0.05 eV) for r²SCAN+rVV10, 10% for rev-vdW-DF2, 12% for ωB97M-V, 15% for RPBE-D3 and 17% for HSE06-D3. In 70 random cases, two searches that were at least as thorough as this one differed by over 0.05 eV in five (by up to 1.2 eV, or about 50%), and in a sixth only one of them found a minimum with the molecule whole. So a lower structure is missed in a few per cent or more. In 25 cases, 1.3 to 2 times the area moved the energy by 0.02 eV on average (1%), and 0.19 at most. In 27 cases on nine crystalline faces, a slab half as thick again moved it by 0.01 eV on average (1%) and 0.08 at most, but on rutile TiO₂(110) the thickness moved it by up to 0.3 eV (12%).", "notes": ["This is the stoichiometric face, whose singly bonded Cu have sunk sideways, 1.6 Å from their sites, and move easily. A face without them may be more stable, and wasn't tried.", "The energies here count from a higher, metastable form."], "doubts": ["Some of these results are doubtful; see the notes after them."], "adsorption_energy_eV": {"r²SCAN+rVV10": -0.77, "rev-vdW-DF2": -0.72, "RPBE-D3": -0.6, "HSE06-D3": -0.71, "ωB97M-V": -0.66}, "agreement": "The 5 functionals agree on the sign. They span 0.17 eV, or 22% of r²SCAN+rVV10's value.", "log10_of_the_desorption_rate_per_s": {"about": "Only an estimate, which takes the binding energy for the barrier. Its prefactor of 1e16 per second is assumed, and could be off by two or three powers of ten. Each 0.1 eV of error in the energy is about another, and r²SCAN+rVV10 mostly binds too strongly, so the true rate is probably higher, and may lie outside the range. A reaction may come first.", "150 °C": {"r²SCAN+rVV10": 7, "range_over_the_functionals": [7, 9]}, "300 °C": {"r²SCAN+rVV10": 9, "range_over_the_functionals": [9, 11]}}, "in_r²SCAN+rVV10": {"geometry": {"about": "A bond here is a distance within 0.4 Å of the sum of two covalent radii, or 0.3 Å with H.", "binding": "1 of its N is bonded to 1 Cu of the surface.", "bonds_to_the_surface": {"adsorbate N (which had bonds to 1 N) to surface Cu (which had bonds to 1 O)": {"ang": [1.83], "bond_index_ICOBI": [0.34]}}, "height_of_its_lowest_N_over_the_outermost_O_ang": 1.25, "its_most_changed_bonds_free_and_adsorbed_ang": {"N–O": [[1.179, 1.173]], "N–N": [[1.126, 1.129]]}, "largest_move_in_the_slab_but_for_H_ang": {"Cu": 1.16}, "shortest_distance_to_its_periodic_images_ang": 11.63}, "parts_of_the_energy_eV": {"straining_the_slab": 0.3, "straining_the_adsorbate": 0.0, "joining_the_two_in_those_shapes": -1.07}, "rVV10's_term_within_the_whole_eV": -0.12, "bader_charges_e": {"net_on_the_adsorbate's_atoms": -0.07, "at_its_closest_bonds_before_and_after": {"adsorbate N (which had bonds to 1 N)": [0.19, -0.03], "surface Cu (which had bonds to 1 O)": [0.32, 0.62]}}, "dipole_of_the_free_adsorbate_debye": 0.12, "shift_of_the_vacuum_level_on_adsorption_eV": -0.47, "vibrations": {"about": "Harmonic and unscaled. The slab is fixed but for atoms bonded to the adsorbate (unless 6.5 or more times as heavy as their partner), so some modes are partly the slab's. The zero-point change is with all of it fixed. The adsorbed list has only modes with over 12% of their kinetic energy on the adsorbate. Modes against the surface are rough, and those under 100 cm⁻¹ aren't listed.", "free_per_cm": [2343, 1338, 617, 616], "adsorbed_per_cm": [2389, 1345, 520, 507, 370, 161, 142, 136], "change_of_zero_point_energy_on_adsorption_eV": 0.03}, "other_relaxed_structures": [{"binding": "Its O is bonded to 1 Cu of the surface.", "closest_bonds": ["adsorbate O (which had bonds to 1 N) to surface Cu (which had bonds to 1 O), 2.14 Å"], "energy_from_the_same_zero_eV": -0.5}], "structure": {"about": "In Å, from the slab's nearest atom, with z along the outward normal.", "cell_ang": [[11.965, 0.0, 0.0], [-5.982, 10.362, 0.0], [0.0, 0.0, 26.0]], "adsorbate": ["N -0.07 -0.24 1.81", "N 0.05 -0.48 2.91", "O 0.18 -0.73 4.04"], "nearest_atoms_of_the_slab": ["Cu 0.00 0.00 0.00", "Cu 1.48 -2.24 -0.20", "Cu -1.80 -2.47 -0.16", "Cu 2.84 0.17 -0.15", "Cu 1.13 2.62 0.10", "O -0.42 3.15 0.82", "O 2.99 -1.51 0.48", "Cu -1.86 2.36 0.08", "O -0.23 0.40 -1.80", "O -0.11 -3.12 -0.47"]}}, "orbital_levels_from_the_vacuum_eV": {"about": "A thin slab's edges differ from a thick crystal's, and may be those of either face. An empty level within 1.2 eV of the vacuum is left out.", "r²SCAN+rVV10": {"clean_slab_over_the_whole_zone": {"highest_filled": -5.16, "lowest_empty": -4.29}, "free_adsorbate": {"highest_filled": -8.64, "lowest_empty": -1.22}, "with_the_adsorbate_on_the_mesh": {"highest_filled": -4.72, "lowest_empty": -3.82, "shares_of_those_on_the_adsorbate": [0.0, 0.0]}}, "HSE06": {"clean_slab_over_the_whole_zone": {"highest_filled": -5.8, "lowest_empty": -3.76}, "free_adsorbate": {"highest_filled": -9.42}, "with_the_adsorbate_on_the_mesh": {"highest_filled": -5.3, "lowest_empty": -3.25, "shares_of_those_on_the_adsorbate": [0.0, 0.0]}}}, "notes_on_the_results": {"doubts": ["An atom of the slab more than 5 Å from the adsorbate moved by 0.7 Å, so the value may depend on the size of the cell."]}, "runs_below": "They are those on the slab with its adsorbate, and any that ran out of memory. The references' had like inputs, and are left out with their warnings. The first steps were stopped after six on purpose, which the DFT code can call a failure.", "run_times": ["search for poses with the learned potential PET-MAD-S 1.6.0 and D3 (99 atoms): 1,323 s on 16 vCPUs (AMD EPYC).", "r²SCAN+rVV10 first steps from several poses in the DFT code, 3 runs (99 atoms): 325 to 377 s each on 8 vCPUs (AMD EPYC, Intel Xeon).", "r²SCAN+rVV10 relaxation, 5 runs (99 atoms): 64 to 531 s each on 8 vCPUs (AMD EPYC, Intel Xeon).", "r²SCAN+rVV10 forces at displaced structures, for vibrations, in the DFT code (99 atoms): 1,697 s on 8 vCPUs (Intel Xeon).", "r²SCAN+rVV10 single point, 2 runs (99 atoms): 262 to 1,066 s each on 8 vCPUs (AMD EPYC, Intel Xeon).", "rev-vdW-DF2 and RPBE single points (99 atoms): 75 s on 8 vCPUs (AMD EPYC).", "HSE06 single point (99 atoms): 692 s on 8 vCPUs (Intel Xeon).", "ωB97M-V single point (99 atoms): 2,518 s on 8 vCPUs (AMD EPYC)."]}